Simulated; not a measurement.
{"formula": "Mn5PdPt4", "space_group": "Pmmm", "property": "altermagnetism and spin splitting", "method": {"name": "r²SCAN", "program": "dft", "known_error": "Its classing of a given order agreed with a second analysis for all 137 antiferromagnets in our tests, so it is as sure as the calculated order and structure."}, "notes": ["The values leave out spin–orbit coupling.", "The remaining notes are on the crystal's structure and ground state.", "r²SCAN can give a metal moments that are too large, or that the real one lacks, and can choose the wrong order.", "r²SCAN's large moments on Mn made several metals' volumes over 5% too large in our tests."], "caution": "The crystal's structure or ground state is in some doubt; see the notes after the results.", "values": {"is_altermagnet": false, "largest_spin_moment_within_a_sphere_μB": 4.07}, "structure": {"cell": {"a": 2.835, "b": 3.652, "c": 14.189}, "sites": [["Mn", "1a", 0, 0, 0], ["Mn", "2q", 0, 0, 0.2], ["Mn", "2q", 0, 0, 0.3994], ["Pd", "1h", 0.5, 0.5, 0.5], ["Pt", "2t", 0.5, 0.5, 0.0999], ["Pt", "2t", 0.5, 0.5, 0.3005]], "relaxed_in": "r²SCAN", "starting_structure": "a calculated one from the Alexandria database"}, "ground_state": {"method": "r²SCAN", "program": "dft", "energy_above_hull_meV_per_atom": 1, "magnetic_order": "antiferromagnetic"}, "notes_on_the_results": {"notes": ["In the calculated order, spins are opposed in all of the Mn2–Mn3 pairs at 2.83 Å and in all of the Mn1–Mn1 pairs at 2.83 Å. An element's sites are numbered as they come in the structure. The real crystal's pattern can be another.", "It isn't an altermagnet, since a translation takes one spin's atoms to the other's, which makes the two spins' bands the same at every k-point. None of the orders that were searched is one.", "The remaining notes are on the crystal's structure and ground state.", "The crystal's relaxation began in space group P4/mmm with 10 atoms in the primitive cell, and didn't keep that symmetry.", "Against the structure on which the magnetic orders were first compared, the lowest one's relaxation strains the crystal by up to 14.3%."]}}